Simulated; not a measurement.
{"formula": "SrCaMg2In2", "space_group": "P-3m1", "property": "orbital make-up of the electronic states", "method": {"name": "r²SCAN, with Löwdin's projections of the states", "program": "our DFT code", "known_error": "In our tests on 61 crystals, our DFT code and VASP agreed within 0.05 eV on a centre and 1 point on a share nine times in ten, but another choice of orbitals often changes a share by 10 to 60% of itself, and typically moves a centre by 0.1 eV, or by 0.3 for an early metal's d and 0.7 for a metal's p."}, "notes": ["Our DFT code projects the states on free atoms' orbitals, made orthogonal by Löwdin's method, and our own script averages over energy, so counts and shares are approximate.", "A shell's centre is the mean energy of the middle 80% of its filled states, over all its element's atoms, and its marks are the means around their 10% and 90% points. Its count includes its share of the bonds, so a formally empty shell has one too.", "Energies are from the Fermi level, and states are counted down to −17 eV. A shell may have gaps between its marks, so its centre is a mean and needn't be a level. Weight in a distant band can pull a mark far out, and the centre too.", "Densities of states are of both spins, and are converged to about 5%, except beside narrow peaks and in dips. Those at the Fermi level are averaged over about 0.1 eV, so beside a steep edge they take in its tail.", "The rest of the states lies in shells that aren't named, such as most elements' outer s, or in no orbital, as between the atoms. Most metals' empty p shells aren't projected on, so their neighbours' counts and shares take in part of that weight.", "The empty d shells of Sr and Ca are projected on for the shares, and not for the counts.", "The d shells of Sr and Ca are wide enough to take in part of the neighbours' states, so their weight at the Fermi level can be too high.", "These states are calculated without spin–orbit coupling, which would split In 5p."], "values": {"filled_shells": {"In 5s": {"electrons_per_atom": 1.6, "centre_eV": -5.43, "lower_mark_eV": -6.6, "upper_mark_eV": -2.5}, "In 5p": {"electrons_per_atom": 3.6, "centre_eV": -1.43, "lower_mark_eV": -3.1, "upper_mark_eV": -0.3}}, "states_at_the_fermi_level_per_eV_per_atom": 0.42, "mean_states_per_eV_per_atom_in_ranges_from_the_fermi_level": {"−1.5 to 0 eV": 0.6, "−0.3 to 0 eV": 0.46, "0 to 0.3 eV": 0.49, "0 to 1.5 eV": 0.4}, "shares_at_the_fermi_level_percent": {"In 5p": 55, "Sr 4d": 20, "Ca 3d": 15, "In 5s": 1, "the rest": 9}, "states_at_the_fermi_level_per_eV_per_atom_of_its_element": {"Sr 4d": 0.5, "Ca 3d": 0.38, "In 5s": 0.018, "In 5p": 0.7}}, "structure": {"cell": {"a": 5.071, "c": 7.848}, "sites": [["Sr", "1a", 0, 0, 0], ["Ca", "1b", 0, 0, 0.5], ["Mg", "2d", "1/3", "2/3", 0.2961], ["In", "2d", "1/3", "2/3", 0.7206]], "relaxed_in": "r²SCAN", "starting_structure": "a calculated one from the Alexandria database"}, "ground_state": {"method": "r²SCAN", "program": "our DFT code", "energy_above_hull_meV_per_atom": 17, "magnetic_order": "none"}, "notes_on_the_results": {"notes": ["Within 1.5 eV of the Fermi level the density of states, per eV and atom and averaged over about 0.1 eV, is highest (0.74) at −0.65 eV. It stays above half of that from −1.53 to +0.53 eV, which reaches beyond those 1.5 eV. Within 1.5 eV of the Fermi level it is lowest (0.27) at +0.75 eV."]}, "run_times": {"this_property": ["Our DFT code, r²SCAN single point with density of states, 2 runs (6 atoms, 320 k-points, 2,025-point k-mesh for the density of states): 11 to 12 s each on 16 vCPUs (AMD EPYC).", "Of these, the runs added for the analysis of the shells (methods run: r²SCAN) used 3.2 vCPU-minutes.", "Of these, the runs added for the analysis of the Fermi level (methods run: r²SCAN) used 2.9 vCPU-minutes.", "A calculation may also rest on runs that weren't added for it."]}}